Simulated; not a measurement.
{"formula": "C18H24I2", "space_group": "P-1", "property": "relaxed structure and formation energy", "method": {"name": "r²SCAN+rVV10", "program": "dft", "known_error": "On molecular and organic crystals with hydrogen in our tests, none with a Hubbard U, it put 14 formation energies 0.1 eV per atom below their measured enthalpies, and made volumes 5% too small, on average. Its competing phases and elements may have used any of our builds. Put on one zero, their energies agreed within 0.13 meV per atom in nine of ten, but about one magnetic run in fifty ended in another state."}, "notes": ["A learned potential took the relaxation's first steps, and DFT finished it. No distortion of lower symmetry was looked for, except any that an order of spins or orbitals brings, so the crystal may be unstable against one.", "The values with spin–orbit coupling rest on a further run, with no atom moved. All the others leave it out.", "The hull is built from a list of measured and predicted phases of these elements, in the same method. Most of those were relaxed by a learned potential and then loosely by DFT, which in a few left the potential's cell as it was.", "The formation energy leaves out zero-point energy, which matters with so much hydrogen.", "The cohesive energy is relative to free atoms, and not to free molecules.", "An organic compound can lie far above the hull and still keep, since its bonds change only over high barriers.", "The groups are judged by their atoms' distances, and leave out bonds to metals.", "A label such as C1 counts that element's sites, in the structure's order.", "The formation energy is relative to graphite, H₂ molecules and solid I₂.", "Our list of phases has no other structure of this formula, so none was compared.", "In a crystal of molecules, the gap in r²SCAN+rVV10 was typically 35 to 45% narrower than by G₀W₀ in our tests.", "With spin–orbit coupling a gap in r²SCAN+rVV10 is usually too narrow, so it needn't be nearer the real one than the gap without."], "structure": {"cell": {"a": 6.82, "b": 6.919, "c": 8.881, "alpha": 68.39, "beta": 75.41, "gamma": 79.01}, "sites": [["C", "2i", 0.0435, 0.3948, 0.2324], ["C", "2i", 0.0542, 0.2687, 0.4128], ["C", "2i", 0.09, 0.2895, 0.688], ["C", "2i", 0.0915, 0.4073, 0.5021], ["C", "2i", 0.1082, 0.8059, 0.2197], ["C", "2i", 0.1309, 0.4268, 0.7746], ["C", "2i", 0.244, 0.4868, 0.1406], ["C", "2i", 0.2825, 0.6271, 0.2262], ["C", "2i", 0.293, 0.5004, 0.4065], ["H", "2i", 0.0104, 0.2919, 0.1753], ["H", "2i", 0.0852, 0.8064, 0.5264], ["H", "2i", 0.0986, 0.8939, 0.0908], ["H", "2i", 0.1392, 0.9141, 0.2723], ["H", "2i", 0.1365, 0.3325, 0.9033], ["H", "2i", 0.1805, 0.1435, 0.4181], ["H", "2i", 0.2374, 0.5775, 0.0112], ["H", "2i", 0.2773, 0.49, 0.7181], ["H", "2i", 0.3337, 0.5991, 0.4629], ["H", "2i", 0.3696, 0.3613, 0.1409], ["H", "2i", 0.4143, 0.3703, 0.4117], ["H", "2i", 0.4253, 0.6966, 0.163], ["I", "2i", 0.3405, 0.0205, 0.7223]], "relaxed_in": "r²SCAN+rVV10", "before_relaxation": {"source": "a measured one from the Crystallography Open Database", "space_group": "P-1", "cell": {"a": 6.891, "b": 6.972, "c": 8.993, "alpha": 67.96, "beta": 74.37, "gamma": 78.26}, "sites": [["C", "2i", 0.0445, 0.3989, 0.2334], ["C", "2i", 0.0557, 0.271, 0.4116], ["C", "2i", 0.0901, 0.2866, 0.6856], ["C", "2i", 0.0899, 0.4075, 0.5021], ["C", "2i", 0.1085, 0.8068, 0.22], ["C", "2i", 0.1293, 0.4238, 0.7722], ["C", "2i", 0.2454, 0.4888, 0.1412], ["C", "2i", 0.282, 0.6277, 0.2259], ["C", "2i", 0.2919, 0.4996, 0.4049], ["H", "2i", 0.0197, 0.3085, 0.1809], ["H", "2i", 0.0695, 0.7912, 0.5319], ["H", "2i", 0.1001, 0.8869, 0.107], ["H", "2i", 0.1335, 0.8991, 0.2694], ["H", "2i", 0.1357, 0.3414, 0.8853], ["H", "2i", 0.1661, 0.1592, 0.4139], ["H", "2i", 0.2393, 0.5697, 0.0278], ["H", "2i", 0.2576, 0.4803, 0.7173], ["H", "2i", 0.3203, 0.5876, 0.4564], ["H", "2i", 0.3554, 0.377, 0.1424], ["H", "2i", 0.4017, 0.3872, 0.4079], ["H", "2i", 0.4107, 0.6858, 0.1685], ["I", "2i", 0.3344, 0.0256, 0.7166]]}}, "values": {"formation_energy_eV_per_atom": -0.11, "energy_above_hull_meV_per_atom": 66, "cohesive_energy_eV_per_atom": 4.6, "band_gap_eV": 3.45, "gap_is_direct": false, "least_direct_gap_eV": 3.62, "density_g_per_cm3": 2.19, "volume_Å3_per_atom": 8.52, "magnetic_order": "none", "formation_energy_with_spin_orbit_eV_per_atom": -0.109, "band_gap_with_spin_orbit_eV": 3.34, "least_direct_gap_with_spin_orbit_eV": 3.5, "covalent_groups_of_non_metals_per_formula_unit": {"C18H24I2": 1}, "dimensions_of_bonding": 0, "is_polar": false, "nearest_neighbours_Å": {"C–H": 1.09, "C–C": 1.52, "C–I": 2.26}, "neighbours": {"C1 and C8": "1 H at 1.10 Å and 3 C at 1.53 to 1.54 Å", "C2, C5, C6, C7 and C9": "2 H at 1.09 to 1.10 Å (107° apart) and 2 C at 1.52 to 1.54 Å (C–C–C 108 to 111°)", "C3": "3 C (2 at 1.52 and 1 at 1.55 Å) and 1 I at 2.26 Å", "C4": "4 C (2 at 1.54, 1 at 1.55 and 1 at 1.61 Å)", "H1, H2, H3, H4, H5, H6, H7, H8, H9, H10, H11 and H12": "1 C at 1.09 to 1.10 Å", "I": "1 C at 2.26 Å"}, "lowest_mixture_of_other_formulas": [{"formula": "CH4", "space_group": "I-43m", "share_of_atoms": 0.682, "formation_energy_eV_per_atom": -0.258, "structure_is_from": "the Materials Project"}, {"formula": "C", "share_of_atoms": 0.273}, {"formula": "I2", "share_of_atoms": 0.045}], "energy_above_that_mixture_meV_per_atom": 66}, "measured": ["Measured at 100 K: a = 6.891 Å, b = 6.972 Å, c = 8.993 Å, α = 67.96°, β = 74.37° and γ = 78.26° (Ioannou and Moushi, Acta Crystallographica E, 2012; COD 2236039). The relaxed volume is 2.2% smaller. In the measured cell, the relaxed fractional coordinates put every atom but H within 0.07 Å of its measured place, and every H within 0.18 Å. A measured place of H is often rough, above all where it was found with X-rays, which hardly see H and put it too near the atom that it is bonded to.", "Measured: volume 8.71 Å³/atom (100 K, diffraction)."], "notes_on_the_results": {"notes": ["The strongest bonds, judged by their lengths, form separate C₁₈H₂₄I₂ groups, and the shortest contact between those is H–H at 2.27 Å. Between atoms other than H it is C–C at 3.61 Å.", "No moments survive from a start with parallel spins.", "The band gap is indirect, from the zone-boundary point k = (0.5, 0, 0) to the zone-boundary point k = (0, 0, 0.5). The least direct gap lies at a point near k = (−0.12, 0.09, 0.3). Here k is in the reciprocal axes of the conventional cell."]}, "run_times": {"relaxation_and_ground_state": ["The learned potential PET-MAD, first guess at the structure, which DFT may not use (44 atoms): 21 s on 4 vCPUs (Intel Xeon).", "r²SCAN+rVV10 single point, 2 runs (44 atoms): 6 s (18 k-points) and 10 s (36 k-points, spin-polarised) on 16 vCPUs (AMD EPYC).", "r²SCAN+rVV10 relaxation, 2 runs (44 atoms): 17 s (120 k-points, 2 steps) and 23 s (36 k-points, 9 steps) on 16 vCPUs (AMD EPYC).", "r²SCAN+rVV10 single point with band energies, 2 runs (44 atoms, 36 k-points): 12 s (bands at 52 k-points) and 14 s (bands at 105 k-points) on 16 vCPUs (AMD EPYC).", "r²SCAN+rVV10+SOC single point with band energies, 2 runs (44 atoms, 18 k-points): 15 s (bands at 11 k-points) and 15 s (with a search for the band edges over many further k-points) on 16 vCPUs (AMD EPYC).", "Together these used 31 vCPU-minutes."]}}